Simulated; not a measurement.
{"material": "amorphous Zr₆₄Hf₃₆ oxide", "family": "amorphous high-κ oxides", "design": {"base": "Zr", "second": "Hf", "second_percent": 36, "third": null, "third_percent": 0, "fourth": null, "fourth_percent": 0, "nitrogen": 0}, "nominal_atomic_percent": {"Hf": 12.0, "O": 66.67, "Zr": 21.33}, "method": "One cell of this glass, which learned potentials quenched from the melt and DFT then relaxed. One cell's values scatter about the glass's. Springs kept the hot anions from pairing. So fast a quench leaves more disorder than a real glass has, and the composition may really crystallise or unmix. VASP then calculated the cells in r²SCAN+rVV10 at one k-point, without spin. A cell counts as relaxed if no force is over 0.15 eV/Å. A learned potential proposes how the ions follow a strain or a field, and directions in which it slides are pinned. That can leave one cell's modulus a fifth too high. The moduli are Voigt's averages, an upper bound. Neighbours are counted within 1.32 times the cation's usual distance to its three nearest anions, and their means are over the cations. The mean bond length averages each kind of bond's median. The formation energy is from the elements' crystals and molecules, whose runs had their own cutoff and k-meshes, with no correction. The electrons' responses are plain r²SCAN's. The spectrum is of independent electrons on a finer mesh, with the empty bands raised by HSE06's shift. Tauc's line is fitted where α is 30,000 to 200,000 per cm, and no gap is given where it ends well below the cells' lowest transitions. The index is at 633 nm, from ε∞ in a finite field, with that spectrum's dispersion.", "check_against_measurements": {"summary": "Against measurements on dense films and bulk glasses of oxides and oxynitrides, this method's mean error, and its root-mean-square error in a change, were: density 1% low and 5% (45 cases); Young's modulus 18% low and 21% (29 cases); index 1% high and 3% (34 cases); dielectric constant κ 3% low and 37% (76 cases); Tauc gap 13% low and 23% (31 cases, and 1 with no value). Over amorphous materials of all sorts, they were 1% high and 2% for 50 bond lengths, and 1% high and 13% for 53 coordination numbers. No formation energy or thermal conductivity was compared.", "properties": {"density": {"bar": "met", "least_change_taken_as_resolved": "12%"}, "Young's modulus": {"bar": "missed, with an error in a change of 21% (23% among films), against a bar of 11% and 64% for predicting no change", "least_change_taken_as_resolved": "26%"}, "refractive index": {"bar": "missed, with an error in a change of 4.1% among films, against a bar of 3.5% and 19% for predicting no change", "least_change_taken_as_resolved": "7%"}, "dielectric constant κ": {"bar": "missed, with an error in a change of 37% (45% among films), against a bar of 15% and 90% for predicting no change", "least_change_taken_as_resolved": "57%"}, "Tauc gap": {"bar": "missed, with an error in a change of 23%, against a bar of 9% and 39% for predicting no change", "least_change_taken_as_resolved": "26%"}, "mean bond length": {"bar": "missed, with an error in a change of 2.7% among films, against a bar of 2% and 22% for predicting no change", "least_change_taken_as_resolved": "4%"}, "mean coordination number": {"bar": "missed, with an error in a change of 13% (15% among films), against a bar of 10% and 69% for predicting no change", "least_change_taken_as_resolved": "17%"}}}, "known_limit": "In the comparison with measurements, five of nine films with much La or Zr had a calculated κ of 1.6 to 1.8 times the measured one, though two of LaLuO₃ had a third too little. So a rise in κ that comes from adding either may not be real.", "atoms_in_the_cell": {"Hf": 12, "O": 66, "Zr": 21}, "density_g_per_cm3": 6.654, "youngs_modulus_gpa": 133.763, "mean_coordination": 6.424, "mean_bond_length_angstrom": 2.124, "formation_energy_ev_per_atom": -3.662, "static_dielectric_constant": 19.604, "refractive_index": 2.117, "tauc_gap_ev": 5.153, "bulk_modulus_gpa": 120.709, "shear_modulus_gpa": 50.848, "electronic_dielectric_constant": 4.336, "hse06_gap_between_levels_at_gamma_ev": 4.924, "failures": [], "structure_from_the_learned_potential": {"cubic_cell_side_angstrom": 10.856, "positions_angstrom": {"Hf": [[2.293, 2.163, 1.853], [9.784, 1.532, 2.089], [1.019, 1.595, 4.605], [6.075, 6.147, 8.539], [1.02, 6.038, 7.569], [6.037, 8.301, 10.784], [4.127, 5.435, 0.876], [4.311, 1.698, 5.171], [6.358, 2.891, 2.794], [3.007, 8.037, 9.785], [5.441, 9.742, 7.355], [1.103, 0.351, 9.935]], "O": [[7.486, 6.636, 6.933], [7.885, 6.109, 9.525], [0.441, 2.209, 9.439], [8.158, 1.396, 7.048], [7.606, 4.045, 7.049], [2.126, 5.449, 5.985], [5.832, 4.283, 1.355], [9.026, 7.348, 3.953], [8.113, 2.686, 1.702], [9.566, 4.338, 10.043], [2.474, 2.412, 5.895], [6.633, 10.146, 0.573], [4.679, 2.246, 9.583], [0.863, 0.711, 2.715], [1.384, 7.983, 6.554], [1.52, 10.548, 5.217], [5.377, 8.129, 5.776], [5.897, 0.281, 8.699], [6.128, 8.219, 8.756], [0.632, 8.771, 3.315], [7.231, 9.766, 6.48], [7.444, 3.57, 4.458], [10.177, 6.332, 6.326], [3.074, 8.266, 4.497], [4.243, 5.944, 4.763], [4.229, 0.029, 6.198], [2.374, 8.911, 1.489], [4.865, 6.594, 10.174], [2.771, 6.683, 8.289], [0.418, 2.697, 1.183], [5.437, 1.405, 1.564], [10.37, 0.302, 0.364], [6.609, 6.255, 4.2], [4.749, 3.553, 3.994], [7.651, 2.217, 9.842], [7.949, 7.907, 0.741], [0.068, 10.521, 7.969], [5.339, 2.83, 6.492], [3.148, 1.102, 3.494], [4.366, 9.393, 10.466], [10.298, 3.961, 7.104], [10.478, 6.523, 8.947], [5.64, 7.135, 1.707], [4.916, 5.609, 7.066], [1.574, 4.368, 8.683], [1.695, 3.295, 3.509], [1.603, 9.318, 9.439], [10.423, 8.221, 0.714], [8.414, 5.429, 1.375], [2.451, 6.594, 0.16], [3.601, 8.887, 7.727], [6.104, 1.163, 4.03], [6.843, 8.729, 3.56], [2.707, 0.85, 0.308], [0.226, 5.654, 0.894], [9.881, 2.136, 4.026], [10.787, 1.715, 6.304], [9.494, 9.001, 5.985], [6.162, 4.28, 9.361], [0.878, 6.249, 3.649], [4.556, 9.637, 2.853], [2.289, 0.89, 8.225], [2.812, 3.862, 0.821], [8.517, 10.777, 2.249], [3.284, 6.22, 2.511], [8.608, 9.734, 9.329]], "Zr": [[9.521, 6.532, 10.783], [7.673, 6.789, 2.566], [1.924, 10.041, 7.137], [2.449, 5.072, 4.047], [7.625, 3.921, 10.805], [10.847, 7.787, 4.942], [1.193, 7.327, 1.811], [2.428, 9.874, 3.253], [5.875, 4.626, 5.462], [1.235, 2.631, 7.622], [3.534, 7.141, 6.361], [4.864, 7.68, 3.64], [4.85, 0.643, 10.599], [8.998, 10.404, 7.504], [8.951, 2.796, 5.903], [7.625, 8.042, 5.46], [8.934, 9.76, 0.429], [8.991, 5.461, 7.759], [6.361, 10.563, 2.666], [0.685, 4.054, 10.544], [6.303, 2.39, 8.36]]}}, "structure_relaxed_by_dft": {"cubic_cell_side_angstrom": 10.846, "positions_angstrom": {"Hf": [[2.283, 2.153, 1.861], [9.779, 1.53, 2.084], [1.003, 1.576, 4.61], [6.077, 6.143, 8.539], [1.022, 6.015, 7.551], [6.026, 8.299, 10.783], [4.12, 5.433, 0.864], [4.307, 1.678, 5.17], [6.328, 2.893, 2.779], [3.005, 8.016, 9.772], [5.446, 9.723, 7.358], [1.099, 0.34, 9.914]], "O": [[7.475, 6.663, 6.932], [7.891, 6.105, 9.501], [0.46, 2.211, 9.443], [8.133, 1.42, 7.026], [7.606, 4.075, 7.021], [2.132, 5.416, 5.98], [5.819, 4.283, 1.355], [9.033, 7.349, 3.95], [8.093, 2.677, 1.699], [9.565, 4.32, 10.068], [2.467, 2.378, 5.896], [6.625, 10.143, 0.579], [4.661, 2.259, 9.587], [0.855, 0.706, 2.713], [1.398, 7.971, 6.559], [1.479, 10.509, 5.211], [5.374, 8.14, 5.763], [5.863, 0.296, 8.683], [6.127, 8.219, 8.751], [0.612, 8.776, 3.268], [7.232, 9.773, 6.478], [7.417, 3.562, 4.439], [10.163, 6.376, 6.32], [3.049, 8.243, 4.495], [4.243, 5.934, 4.755], [4.182, 0.006, 6.21], [2.397, 8.876, 1.474], [4.86, 6.598, 10.159], [2.767, 6.657, 8.283], [0.418, 2.698, 1.186], [5.418, 1.406, 1.571], [10.359, 0.305, 0.363], [6.605, 6.26, 4.206], [4.714, 3.54, 3.99], [7.655, 2.201, 9.819], [7.94, 7.897, 0.733], [0.088, 10.545, 7.965], [5.336, 2.823, 6.482], [3.126, 1.091, 3.51], [4.361, 9.385, 10.451], [10.319, 4.003, 7.1], [10.491, 6.477, 8.955], [5.626, 7.126, 1.695], [4.924, 5.618, 7.057], [1.593, 4.353, 8.678], [1.68, 3.274, 3.517], [1.61, 9.305, 9.405], [10.42, 8.212, 0.699], [8.401, 5.424, 1.377], [2.444, 6.55, 0.143], [3.618, 8.857, 7.743], [6.081, 1.158, 4.036], [6.846, 8.719, 3.541], [2.694, 0.837, 0.318], [0.223, 5.646, 0.916], [9.865, 2.13, 4.018], [10.751, 1.728, 6.311], [9.495, 9.027, 5.968], [6.163, 4.277, 9.358], [0.9, 6.261, 3.665], [4.55, 9.63, 2.875], [2.306, 0.885, 8.237], [2.813, 3.849, 0.837], [8.509, 10.773, 2.25], [3.288, 6.203, 2.506], [8.614, 9.725, 9.31]], "Zr": [[9.51, 6.519, 10.773], [7.673, 6.791, 2.571], [1.962, 10.029, 7.134], [2.452, 5.049, 4.04], [7.638, 3.902, 10.802], [0.008, 7.829, 4.933], [1.189, 7.305, 1.809], [2.418, 9.856, 3.24], [5.861, 4.625, 5.452], [1.237, 2.626, 7.618], [3.531, 7.133, 6.353], [4.86, 7.67, 3.635], [4.824, 0.643, 10.594], [9.005, 10.426, 7.488], [8.94, 2.811, 5.88], [7.626, 8.047, 5.452], [8.922, 9.753, 0.425], [8.986, 5.486, 7.728], [6.361, 10.553, 2.672], [0.709, 4.06, 10.541], [6.287, 2.396, 8.357]]}}, "run_times": ["melt and quench on the learned potential PET-MAD-S 1.6 (with VASP's single points, to correct its pressure), 6 runs (99 to 102 atoms): 7,569 to 9,077 s each on 4 vCPUs (AMD EPYC).", "r²SCAN+rVV10 relaxation in VASP, 6 runs (99 to 102 atoms): 286 to 651 s each on 16 vCPUs (AMD EPYC, Intel Xeon).", "r²SCAN response to a field in VASP, 4 runs (99 to 102 atoms): 992 to 2,380 s each on 16 vCPUs (AMD EPYC, Intel Xeon).", "r²SCAN+rVV10 force constants in VASP, 4 runs (99 to 102 atoms): 413 to 962 s each on 16 vCPUs (AMD EPYC, Intel Xeon).", "r²SCAN+rVV10 elastic constants in VASP, 5 runs (99 to 102 atoms): 811 to 1,618 s each on 16 vCPUs (AMD EPYC, Intel Xeon).", "HSE06 levels in VASP, 4 runs (99 to 102 atoms): 252 to 355 s each on 16 vCPUs (AMD EPYC).", "r²SCAN optical spectrum in VASP, 4 runs (99 to 102 atoms): 704 to 1,139 s each on 16 vCPUs (AMD EPYC, Intel Xeon).", "r²SCAN+rVV10 elastic constants in VASP, with no result: 866 s on 16 vCPUs (Intel Xeon)."]}